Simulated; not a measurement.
{"formula": "SrCa2BiN", "space_group": "P4/mmm", "property": "point defect", "of": {"defect": "Sr vacancy"}, "method": {"name": "HSE06 supercell at one k-point, with the atoms held where r²SCAN+rVV10 left them after a search in PBEsol, and corrected for its size", "program": "VASP 6.6.1, with our DFT code for the band gap and the permittivities, and pydefect 0.10.1 for the correction"}, "notes": ["At a charge of 0 or above, the vacancy's holes can bond the anions around it in many ways. So further starting structures brought those anions together, or moved one towards the empty site. The most promising new structures, if any, were also relaxed in r²SCAN+rVV10, and count where it finds them clearly lower. A still lower one isn't ruled out.", "A shallow level's depth isn't the hybrid's own, since the model takes its mass and permittivity from the study in r²SCAN.", "The remaining notes are on the crystal's structure and ground state.", "The ground state's two gaps alone don't show whether spin–orbit coupling has inverted the bands.", "Without spin–orbit coupling, the gap in r²SCAN+rVV10 of a compound of Pb, Bi or Po can be far wider than the real one, as it is in PbTe and Bi₂Te₃.", "With spin–orbit coupling a gap in r²SCAN+rVV10 is usually too narrow, unless the bands are inverted, so it needn't be nearer the real one than the gap without."], "caution": "Some of these results are doubtful; see the notes after them.", "structure": {"cell": {"a": 4.905, "c": 5.155}, "sites": [["Sr", "1a", 0, 0, 0], ["Ca", "2e", 0, 0.5, 0.5], ["Bi", "1c", 0.5, 0.5, 0], ["N", "1b", 0, 0, 0.5]], "relaxed_in": "r²SCAN+rVV10", "starting_structure": "a calculated one from the Alexandria database"}, "values": {"host_band_gap_eV": 0.83, "stable_charges": [0, -1, -2], "further_charges_may_be_stable": true, "transition_levels": [{"charges": "0/-1", "above_valence_band_eV": 0.0, "below_conduction_band_eV": 0.83, "kind": "shallow acceptor"}, {"charges": "-1/-2", "above_valence_band_eV": 0.02, "below_conduction_band_eV": 0.81, "kind": "shallow acceptor"}]}, "ground_state": {"method": "r²SCAN+rVV10", "program": "our DFT code", "energy_above_hull_meV_per_atom": 20, "magnetic_order": "none"}, "notes_on_the_results": {"notes": ["Charges from +2 to −2 were calculated, in a supercell of 50 atoms whose images lie 11.1 Å apart. There, at one mean-value k-point, away from Γ, VASP relaxed 23 defect structures with PBEsol, and then, with r²SCAN+rVV10, the best at each charge that the defect held. A relaxation stops, often at its first step in the second functional, once it is predicted to gain under 4 meV more in the first or 8 meV in the second, and that gain is counted. One that runs out of steps may have up to 50 meV left. The size correction (after Kumagai and Oba) uses a static permittivity of 24 to 31 by axis, from our DFT code's perturbation theory with r²SCAN. That functional gives this crystal a direct gap of only 0.51 eV, so the permittivity is a rough one, from a coarse k-mesh that avoids the points of high symmetry.", "VASP then ran HSE06 on two of the defect's structures and on the perfect cell, with the atoms held. Those are the states that were stable in r²SCAN or might become so, and the hybrid hasn't tested any other charge. The valence-band top is the perfect cell's highest level, moved by r²SCAN's step from its k-point to the true top, and the gap of 0.8 eV is HSE06's by our DFT code. These values leave out spin–orbit coupling, which narrows the ground state's gap by 0.30 eV.", "As the Fermi level rises through the gap, the defect's charge goes from 0 to −1, then −2. (0/−1) is shallow: no deeper state of its hole was found, and a hydrogen-like model with a calculated band mass of 0.22 free-electron masses binds it by under 0.01 eV. (−1/−2) is shallow: no deeper state of its hole was found, and a hydrogen-like model with a calculated band mass of 0.22 free-electron masses binds it by roughly 0.018 eV. No positive state was found to be stable in the gap.", "Counting from the valence-band top, the study from r²SCAN+rVV10's energies, in the same gap, has (0/−1) shallow, under 0.01 eV from the valence-band top by a hydrogen-like model; (−1/−2) shallow, about 0.018 eV from the valence-band top by a hydrogen-like model.", "At a charge of −2, its 2 nearest N (at first 2.58 Å away) move about 0.15 Å outwards.", "In HSE06 some of the charge is in a band at a charge of −1, so that state is left out.", "These further numbers aren't settled. A state at a charge of −1 isn't counted, since some of the charge is in a band. If it is counted, then by HSE06's own states, at −1 and −2, (−1/−2) lies 0.03 eV inside the valence band. The energy of so spread a hole depends on the cell. At its one k-point, the perfect crystal's highest filled level lies 0.41 eV below the valence-band top, and the hole gains up to 0.11 eV by exchange with itself.", "The study in r²SCAN has these doubts, which the hybrid hasn't tested. With the Fermi level at the valence-band top, Ca on Sr's site and a distant vacancy of Ca together cost 0.6 eV less, so there this vacancy may turn into such a pair."], "on_the_method": {"known_error": "This sort of defect wasn't checked systematically, but donors' levels deeper than 0.1 eV were 0.3 eV from measured ones on average, and anion vacancies' 0.5 eV."}}, "run_times": {"this_property": ["Our DFT code, r²SCAN single point, 2 runs (5 atoms): 6 s (5×5×5 k-mesh) and 8 s (320 k-points) on 4 vCPUs (AMD EPYC).", "Our DFT code, r²SCAN single point with band energies, 2 runs (5 atoms, 192 k-points): 6 s (bands at 3 k-points) and 10 s (bands at 113 k-points) on 4 vCPUs (AMD EPYC).", "Our DFT code, HSE06 single point (5 atoms, 128 k-points): 16 s on 16 vCPUs (Intel Xeon).", "Our DFT code, r²SCAN single point with band energies (5 atoms, 216 k-points, bands at 4 k-points): 5 s on 4 vCPUs (Intel Xeon).", "Our DFT code, r²SCAN DFPT permittivity and Born charges with their ground state (5 atoms, 5×5×5 k-mesh): 3.0 min on 4 vCPUs (Intel Xeon).", "Our DFT code, r²SCAN DFPT Γ-point phonons with their ground state (5 atoms, 5×5×5 k-mesh): 9.0 min on 4 vCPUs (Intel Xeon).", "pydefect, finite-size charge corrections, 23 runs: 2 to 3 s each on 4 vCPUs, summing to 56 s.", "Its runs, timed or not, include those on the perfect crystal, and the semilocal search for the defect's structures."]}}